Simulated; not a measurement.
{"formula": "Rb2CaTa2O7", "space_group": "I4/mmm", "property": "refractive index and optical absorption", "method": {"name": "r²SCAN by independent particles, moved to HSE06's gap, without excitons, local fields, phonons or spin–orbit coupling", "program": "dft", "known_error": "In our tests on 54 crystals with direct gaps over 1.2 eV, it missed the refractive index measured below the gap by 3% on average, while Abbe numbers were about a quarter too high, and absorption near the edge was often only half the measured."}, "notes": ["The onsets share the error of HSE06's gap. In our tests on 25 oxides of early transition metals to which it gave 2 to 4 eV, HSE06 missed the measured gap, mostly an edge of absorption, by 0.4 eV on average, and was usually too wide.", "The remaining notes are on the crystal's structure and ground state.", "The gap in r²SCAN is typically 20 to 30% too narrow, by our tests."], "caution": "Some of these results are doubtful; see the notes after them.", "values": {"refractive_index_at_long_wavelengths": 1.94, "electronic_permittivity": 3.76, "refractive_index_at_589_nm": 1.98, "refractive_index_at_589_nm_by_polarisation": {"across c": 1.96, "along c": 2.02}, "birefringence_at_long_wavelengths": 0.055, "birefringence_at_589_nm": 0.056, "abbe_number": 33, "onset_of_direct_absorption_at_1_per_μm_eV": 4.8, "onset_above_band_gap_eV": 1.2, "onset_of_direct_absorption_at_10_per_μm_eV": 5.41, "direct_absorption_at_589_nm_per_μm": 0, "efficiency_of_an_ideal_solar_cell_0.5_μm_thick_by_direct_absorption_percent": 0.0}, "structure": {"cell": {"a": 3.978, "c": 22.475}, "sites": [["Rb", "4e", 0, 0, 0.193], ["Ca", "2a", 0, 0, 0], ["Ta", "4e", 0, 0, 0.4088], ["O", "2b", 0, 0, 0.5], ["O", "4e", 0, 0, 0.326], ["O", "8g", 0, 0.5, 0.0817]], "relaxed_in": "r²SCAN", "starting_structure": "a calculated one, made by putting other elements into a structure from the Materials Project or the Crystallography Open Database and relaxing it with the learned potential PET-OMat"}, "ground_state": {"method": "r²SCAN", "program": "dft", "energy_above_hull_meV_per_atom": 0, "magnetic_order": "none"}, "notes_on_the_results": {"notes": ["Every transition is moved up by 1.05 eV, which makes the least direct gap 4.17 eV, as in HSE06. The band gap in HSE06 is 3.59 eV, and without phonons nothing is absorbed between the two.", "The transition across r²SCAN's least direct gap, at Γ, is forbidden or nearly so: its Kane energy 2|p|²/m is under 0.01 eV. The first transition at that point whose mean Kane energy is 1 eV or more lies 0.64 eV higher.", "Direct absorption that is under 1 per μm, but can still matter in a thick piece, begins at the least direct gap of 4.17 eV.", "Some polarisation reaches 1 per μm at 4.79 eV, and at 5.75 eV all of them do, a spread of 0.96 eV. By axis, it is first reached at 4.79 eV across c and 5.75 eV along c.", "Up to 11 eV, the mean ε₂, smoothed by 0.1 eV, has a peak of 5.7 at 7.7 eV.", "Spin–orbit coupling, which is left out, narrows the least direct gap by 0.09 eV, and may move the onsets by as much."]}, "run_times": {"this_property": ["HSE06 single point with band energies (12 atoms, 49 k-points, bands at 4 k-points): 12 s on 16 vCPUs (AMD EPYC).", "r²SCAN single point with independent-particle optics (12 atoms, 100 k-points, 50-point k-mesh for the optics, 101 bands, k·p interpolation between the k-points): 44 s on 4 vCPUs (Intel Xeon).", "r²SCAN single point with independent-particle optics (12 atoms, 100 k-points, 1 k-point for the optics, 35 empty bands): 14 s on 4 vCPUs (Intel Xeon).", "Together these used 7.1 vCPU-minutes."]}}